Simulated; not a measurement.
{"formula": "K2IrO4", "space_group": "C2/m", "property": "Bader charges", "method": {"name": "r²SCAN, with Bader's analysis of the density", "program": "our DFT code", "known_error": "In our tests on over 100 crystals, our DFT code's and VASP's mean charges of an element differed by 0.01 e in the median, and by about 0.3 e at most, in perchlorates, where our DFT code's match a calculation with all the electrons."}, "notes": ["Sites are numbered by element in the order of the structure's list, and are given only where an element's atoms differ by 0.05 e or more.", "A Bader charge is not an oxidation state: in a salt it's usually smaller, and in an alloy it also counts how the atoms share the space.", "Our own script averages the atoms' charges, and gives any maximum of the density on a bond between two like atoms of a non-metal or metalloid to those atoms.", "The values leave out spin–orbit coupling.", "The remaining notes are on the crystal's structure and ground state.", "The ground state's two gaps alone don't show whether spin–orbit coupling has inverted the bands.", "The magnetic orders were compared without spin–orbit coupling, which is strong on Ir, and can change which is lowest.", "r²SCAN can choose the wrong magnetic order, or give one to a crystal that really has none."], "caution": "The crystal's structure or ground state is in some doubt; see the notes after the results.", "structure": {"cell": {"a": 11.108, "b": 3.158, "c": 6.6, "beta": 117.68}, "sites": [["K", "4i", 0.3377, 0, 0.3173], ["Ir", "2a", 0, 0, 0], ["O", "4i", 0.0427, 0, 0.3024], ["O", "4i", 0.3763, 0, 0.9451]], "relaxed_in": "r²SCAN", "starting_structure": "a calculated one from the Alexandria database"}, "values": {"mean_charges_e": {"K": 0.86, "Ir": 2.17, "O": -0.97}, "charges_of_unlike_sites_e": {"O1": -0.94, "O2": -1.0}, "mean_basin_volumes_Å3": {"K": 17.7, "Ir": 11.4, "O": 13.9}}, "ground_state": {"method": "r²SCAN", "program": "our DFT code", "energy_above_hull_meV_per_atom": 3, "magnetic_order": "antiferromagnetic"}, "notes_on_the_results": {"notes": ["The remaining notes are on the crystal's structure and ground state.", "In its magnetic order, a distortion strains the crystal by up to 0.5% and shifts atoms by up to 0.01 Å, which is averaged out in the structure that is given.", "Without a U, the gap in r²SCAN of a compound with moments on an open d shell can be several times too narrow."]}, "run_times": {"this_property": ["Our DFT code, r²SCAN single point with Bader charges (14 atoms, 480 k-points, spin-polarised): 79 s on 16 vCPUs (Intel Xeon)."]}}